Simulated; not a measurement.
{"material": "amorphous Si₅₁Ta₃₁Hf₁₈ oxide", "nominal_atomic_percent": {"Hf": 5.71, "O": 68.3, "Si": 16.16, "Ta": 9.83}, "how_its_cells_were_made": "The learned potential PET-MAD-S 1.6 cooled 6 melts of about 102 atoms (starting temperature 4200 to 4500 K) at 93 to 98 K/ps, with its pressure corrected to DFT's, to 45% of their starting temperature, and then to 300 K in a few ps. VASP, in r²SCAN+rVV10 without spin, then relaxed each glass's atoms and volume at 0 K. Springs kept the hot anions from pairing. So fast a quench leaves more disorder than a real glass has, and the composition may really crystallise or unmix.", "cells": 6, "density": {"method": "The volume that VASP's r²SCAN+rVV10 gave after the learned potential's quench.", "known_error": "It was 4% from the measured density (root mean square) in 45 oxide glasses and dense films.", "g_per_cm3": 4.91}, "thermal_conductivity": {"method": "Calculated by the harmonic theory of Allen and Feldman, in r²SCAN+rVV10 without spin, by our plane-wave PAW DFT code. That relaxed each cell's atoms again at its volume, to 0.003 eV/Å, and found its force constants by perturbation theory, at 500 eV and Γ. They were interpolated to 4×4×4 wavevectors, with the long-ranged forces of the Born charges. A mode's diffusivity sums its couplings to the others by the heat flux, and we gave that sum's delta function a Gaussian's standard deviation of 1.2 to 1.3 meV, which is four spacings of the lower half of the modes. The modes have Bose–Einstein statistics, and the structure is frozen at every temperature. Anharmonicity, the long free paths of sound waves, any electrons' heat and a film's interfaces are left out.", "known_error": "It usually reads low, and it failed its check on films. For about 55 bulk oxide glasses at room temperature, it gave a median 0.8 of the measured value, and 0.65 to 1.1 for eight in ten. About a quarter of those were measured as diffusivities, which we multiplied by our own heat capacities. For 19 oxide and nitride films the median was 0.8 too, but that range was 0.5 to 1.6, and it predicted the changes between one laboratory's films no better than assuming none. In–Zn and In–Ga–Zn oxides read 0.45 to 0.75, and no oxide of Hf or Zr could be checked. Other temperatures are nearly unchecked, and the cold values can be much lower still, as Si₃N₄'s was at 100 K.", "numerical_tests": "In tests on three to fourteen oxide cells each, other k-points, a higher cutoff or HSE06 moved the value at 300 K by under 2%. Twice the atoms moved Al₂O₃'s by 2%, and SiO₂'s by −1 ± 8%. VASP's force constants, with our own sum, agreed within 3% in two cells.", "at_300_k_w_per_m_k": 0.577, "its_standard_error_over_the_cells": 0.02, "by_cell_at_300_k_w_per_m_k": {"1": 0.57, "2": 0.546, "3": 0.533, "4": 0.653, "5": 0.573, "6": 0.585}, "thermal_diffusivity_at_300_k_mm2_per_s": 0.306, "by_temperature_w_per_m_k": {"100 K": 0.318, "150 K": 0.416, "200 K": 0.485, "250 K": 0.537, "300 K": 0.577, "400 K": 0.634, "500 K": 0.67, "600 K": 0.694}}, "minimum_thermal_conductivity": {"method": "Cahill and Pohl's formula, for comparison, with the speeds of sound from Voigt's averages of VASP's r²SCAN+rVV10 elastic constants. For those a learned potential proposed how the ions follow a strain.", "known_error": "For about 75 oxides and nitrides, the value at 300 K was a median 1.0 times the measured one, and 0.7 to 1.6 for eight in ten. Such cells' Young's moduli average about a fifth under the measured ones, so the speeds are probably a tenth low.", "longitudinal_and_transverse_speeds_km_per_s": [4.16, 2.44], "at_300_k_w_per_m_k": 0.78, "at_high_temperature_w_per_m_k": 0.84}, "thermodynamics": {"method": "Our harmonic sums over the same r²SCAN+rVV10 modes of our DFT code, at constant volume.", "known_error": "They weren't checked against measurements. They leave out anharmonicity, expansion, the glass transition and the configurational entropy.", "heat_capacity_j_per_g_k": {"100 K": 0.159, "150 K": 0.234, "200 K": 0.295, "250 K": 0.344, "300 K": 0.383, "400 K": 0.44, "500 K": 0.477, "600 K": 0.501}, "vibrational_entropy_at_300_k_j_per_k_and_mole_of_atoms": 17.8, "zero_point_energy_mev_per_atom": 86.8}, "vibrations": {"method": "Our sums over the same harmonic r²SCAN+rVV10 modes and Allen–Feldman diffusivities of our DFT code, with the cells pooled. A participation ratio is 1 where all atoms share a mode's energy equally.", "known_error": "They weren't checked against measurements. In four cells of various glasses, VASP's wavenumbers agreed within about 5 cm⁻¹ (root mean square). So small a cell describes the lowest band poorly, and overstates a localised mode's participation ratio.", "columns": ["per cent of the modes", "their mean diffusivity in mm²/s", "per cent of the conductivity at 300 K", "their mean participation ratio at Γ", "per cent of the infrared intensity at Γ, by the Born charges of every cell"], "by_wavenumber_per_cm": {"0 to 100": [9.7, 0.568, 26.7, 0.24, 0.3], "100 to 200": [14.9, 0.378, 26.4, 0.37, 1.8], "200 to 300": [13.7, 0.289, 17.2, 0.38, 4.4], "300 to 400": [13.0, 0.242, 12.2, 0.35, 8.3], "400 to 500": [10.2, 0.186, 6.5, 0.3, 7.7], "500 to 600": [7.5, 0.126, 2.7, 0.2, 7.4], "600 to 700": [6.3, 0.158, 2.3, 0.17, 13.0], "700 to 800": [5.6, 0.216, 2.2, 0.18, 10.6], "800 to 900": [4.6, 0.179, 1.2, 0.14, 11.8], "900 to 1000": [5.2, 0.192, 1.1, 0.14, 14.6], "1000 to 1100": [5.7, 0.243, 1.1, 0.15, 14.0], "1100 to 1200": [3.1, 0.199, 0.4, 0.09, 5.4], "1200 to 1300": [0.5, 0.063, 0.0, 0.04, 0.5]}}, "dielectric_response": {"method": "Perturbation theory in r²SCAN+rVV10 by our DFT code, on a shifted 2×2×2 mesh, with the ions' part from the harmonic modes at Γ. One soft mode can dominate that part in a cell, so these are medians over every cell.", "known_error": "These weren't themselves checked against measurements. In 356 oxide cells both constants were a median 2% above those of a method in VASP, whose static constant erred by about 25% against measured oxides. That one was 1.6 to 1.8 times too high for five of nine films with much La or Zr, and only 0.4 to 0.6 of the four highest measured constants, those of Nb₂O₅, SrTa₂O₆, LaLuO₃ and a bismuth borate.", "electronic_dielectric_constant": 2.95, "static_dielectric_constant": 7.95, "mean_born_charges_e": {"Hf": 4.65, "O": -1.98, "Si": 3.58, "Ta": 5.12}}, "run_times": ["r²SCAN+rVV10 relaxation, perturbation theory with a field and Allen–Feldman sums in our DFT code, 6 runs (98 to 104 atoms): 610 to 777 s each on 16 vCPUs (AMD EPYC)."]}